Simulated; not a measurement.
{"formula": "Ca3TaO6", "space_group": "C2/m", "property": "lattice thermal conductivity", "of": {"temperature_K": 300}, "method": {"name": "harmonic phonons by finite displacements in r²SCAN", "program": "Our DFT code for the forces and phonopy 4.13 for the interpolation, with our own scripts for the force constants and sums", "known_error": "In our tests of r²SCAN, 11 of 136 crystals with a measured structure had an imaginary mode, and in 7 crystals whose lowest mode was at 20i to 73i cm⁻¹, VASP's lay within 9 cm⁻¹ of it."}, "notes": ["The electrons are smeared by 0.15 eV, which weakens any anomaly that comes from the Fermi surface.", "The k-points can move a metal's low modes far: in our tests a denser mesh raised one by half in one metal, and made a large imaginary one real in another.", "The spectrum is that of this magnetic state, and weak moments that the real metal lacks could hide an instability.", "The values leave out spin–orbit coupling.", "The remaining notes are on the crystal's structure and ground state.", "r²SCAN can give a metal moments that are too large, or that the real one lacks, and can choose the wrong order."], "caution": "Some of these results are doubtful; see the notes after them.", "values": {"conductivity_W_per_m_K": null}, "structure": {"cell": {"a": 9.939, "b": 5.806, "c": 5.674, "beta": 123.5}, "sites": [["Ca", "2a", 0, 0, 0], ["Ca", "4i", 0.2475, 0, 0.7039], ["Ta", "2d", 0, 0.5, 0.5], ["O", "4i", 0.2776, 0, 0.1375], ["O", "8j", 0.0756, 0.2638, 0.3489]], "relaxed_in": "r²SCAN", "starting_structure": "a calculated one from the Alexandria database"}, "ground_state": {"method": "r²SCAN", "program": "our DFT code", "energy_above_hull_meV_per_atom": 123, "magnetic_order": "ferromagnetic"}, "notes_on_the_results": {"notes": ["No conductivity was calculated, since the Boltzmann equation needs every phonon to be real.", "The imaginary modes weren't calculated again with more k-points, although too few can make one where the bands are steep.", "There are imaginary modes at 6 of the 6 wavevectors that were calculated. The lowest calculated mode is 226i cm⁻¹ at Γ. It has 49% of its kinetic energy on Ta, 33% on O and 18% on Ca. O moves furthest. So in r²SCAN the crystal would distort at 0 K, but that functional can invent such a mode in a magnetic metal. In our test it gave a stable ferromagnet (hcp Co) a mode of about 250i cm⁻¹ in two codes, where PBEsol has a real one at 266 cm⁻¹.", "The remaining notes are on the crystal's structure and ground state.", "The crystal's carriers and moments are those of holes in its anions' p bands. A functional without exact exchange spreads such holes too far, and so can a hybrid on the same symmetric structure. A real crystal would probably trap them, on single anions or in bonds between two, and not be a magnetic metal."]}, "run_times": {"this_property": ["Our DFT code, r²SCAN single point, 87 runs (spin-polarised): from 17 s (10 atoms, 480 k-points) to 64 s (20 atoms, 240 k-points) on 16 vCPUs (AMD EPYC), summing to 67 min.", "phonopy, phonon spectrum and thermal properties from given force constants (10 atoms): 2 s on 4 vCPUs (AMD EPYC).", "phonopy, phonon density of states from given force constants (10 atoms): 2 s on 4 vCPUs (AMD EPYC).", "Together these used 18 vCPU-hours."]}}